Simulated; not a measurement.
{"formula": "Cs3KZn2Sn2", "space_group": "Pm", "property": "band gap", "method": {"name": "HSE06, without phonons or spin–orbit coupling, but for the values that name the coupling", "program": "dft", "known_error": "In our tests on 27 semiconductors to which it gave under 1 eV, HSE06 missed the measured gap by 0.2 eV on average."}, "notes": ["The change that spin–orbit coupling makes to the gap is from HSE06 made self-consistent with it."], "caution": "The crystal's structure or ground state is in some doubt; see the notes after the results.", "structure": {"cell": {"a": 6.822, "b": 6.858, "c": 7.658, "beta": 110.48}, "sites": [["Cs", "1a", 0, 0, 0], ["Cs", "1a", 0.354, 0, 0.6863], ["Cs", "1b", 0.0868, 0.5, 0.3346], ["K", "1b", 0.7512, 0.5, 0.6559], ["Zn", "2c", 0.5415, 0.2484, 0.1754], ["Sn", "1a", 0.7541, 0, 0.4198], ["Sn", "1b", 0.3539, 0.5, 0.9205]], "relaxed_in": "r²SCAN", "starting_structure": "a calculated one from the Open Quantum Materials Database"}, "values": {"band_gap_eV": 0.88, "gap_type": "direct", "valence_top_at": "Γ", "conduction_bottom_at": "Γ", "least_direct_gap_eV": 0.88, "band_gap_with_spin_orbit_eV": 0.89, "least_direct_gap_with_spin_orbit_eV": 0.89}, "ground_state": {"method": "r²SCAN", "program": "dft", "energy_above_hull_meV_per_atom": 9, "band_gap_eV": 0.71, "band_gap_with_spin_orbit_eV": 0.71, "magnetic_order": "none"}, "notes_on_the_results": {"notes": ["The remaining notes are on the crystal's structure and ground state.", "The crystal's relaxation moved far from the starting structure."]}, "run_times": {"this_property": ["HSE06 single point with band energies, 2 runs (8 atoms): 16 s (12 k-points, bands at 1 k-point) and 42 s (48 k-points, bands at 3 k-points) on 16 vCPUs.", "HSE06+SOC single point with band energies (8 atoms, 12 k-points, bands at 1 k-point): 42 s on 16 vCPUs (AMD EPYC).", "Together these used 27 vCPU-minutes."]}}